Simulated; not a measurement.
{"formula": "NiMnV4O12", "space_group": "C2", "property": "infrared spectrum", "method": {"name": "r²SCAN+U (U = 2.4 eV on Ni, 1.7 eV on Mn and 1 eV on V), from the harmonic vibrations at Γ and the Born charges, with those charges from Berry phases, and with the electronic permittivity in HSE06", "program": "dft", "known_error": "In our tests of r²SCAN on 200 measured infrared and Raman lines of 41 crystals, half of the frequencies were within 1.6% and nine in ten within 7%, soft ones worst, but no intensity was compared with a measurement; none of those tests was on a magnet."}, "notes": ["In our tests HSE06's electronic permittivity was 5% below the measured one in MnO, and 7 to 25% below PBEsol+U's in four oxides.", "By symmetry, the optical modes are 25A + 26B, seen in both Raman and infrared spectra.", "Only a few kinds of bond are examined in naming a mode's motion, so it may also stretch others.", "The lines are at their harmonic, transverse frequencies. Stability away from Γ wasn't calculated. Intensities are areas, averaged over directions and for a mole of the formula as it's written. A relative one has the largest as 100. Brackets give the direction of the field that is absorbed. Only the main shares of the kinetic energy are given.", "The remaining notes are on the crystal's structure and ground state.", "In our tests on oxides, the gap in r²SCAN with a U missed measured ones by 0.5 eV on average, and was about as often too wide as too narrow.", "r²SCAN+U can choose the wrong magnetic order, or give one to a crystal that really has none."], "values": {"infrared_active_lines": 51, "strongest_line_cm-1": 668, "its_intensity_km_per_mol": 9265, "total_intensity_km_per_mol": 19752, "highest_polar_longitudinal_frequency_cm-1": 1028, "lines": [{"frequency_cm-1": 76, "symmetry": "B (⊥ b)", "relative_intensity": 0, "raman_active": true, "kinetic_energy": "O 61%, V 35%"}, {"frequency_cm-1": 84, "symmetry": "B (⊥ b)", "relative_intensity": 0, "raman_active": true, "kinetic_energy": "O 77%"}, {"frequency_cm-1": 89, "symmetry": "A (∥ b)", "relative_intensity": 0, "raman_active": true, "kinetic_energy": "O 57%, V 40%"}, {"frequency_cm-1": 112, "symmetry": "A (∥ b)", "relative_intensity": 0, "raman_active": true, "kinetic_energy": "O 47%, V 28%, Mn 22%"}, {"frequency_cm-1": 120, "symmetry": "A (∥ b)", "relative_intensity": 0, "raman_active": true, "kinetic_energy": "O 73%, V 23%"}, {"frequency_cm-1": 135, "symmetry": "A (∥ b)", "relative_intensity": 0, "raman_active": true, "kinetic_energy": "O 49%, V 40%"}, {"frequency_cm-1": 138, "symmetry": "B (⊥ b)", "relative_intensity": 0, "raman_active": true, "kinetic_energy": "Mn 34%, O 29%, Ni 21%"}, {"frequency_cm-1": 154, "symmetry": "B (⊥ b)", "relative_intensity": 1, "raman_active": true, "kinetic_energy": "Mn 65%, O 20%"}, {"frequency_cm-1": 156, "symmetry": "A (∥ b)", "relative_intensity": 0, "raman_active": true, "kinetic_energy": "O 34%, Ni 29%, Mn 19%"}, {"frequency_cm-1": 167, "symmetry": "B (⊥ b)", "relative_intensity": 0, "raman_active": true, "kinetic_energy": "O 60%, Ni 18%, V 18%"}, {"frequency_cm-1": 180, "symmetry": "B (⊥ b)", "relative_intensity": 0, "raman_active": true, "kinetic_energy": "O 51%, Ni 37%"}, {"frequency_cm-1": 193, "symmetry": "A (∥ b)", "relative_intensity": 0, "raman_active": true, "kinetic_energy": "O 79%"}, {"frequency_cm-1": 201, "symmetry": "B (⊥ b)", "relative_intensity": 0, "raman_active": true, "kinetic_energy": "O 48%, V 27%, Ni 19%"}, {"frequency_cm-1": 214, "symmetry": "A (∥ b)", "relative_intensity": 0, "raman_active": true, "kinetic_energy": "O 67%, V 23%"}, {"frequency_cm-1": 216, "symmetry": "B (⊥ b)", "relative_intensity": 0, "raman_active": true, "kinetic_energy": "O 70%, V 23%"}, {"frequency_cm-1": 229, "symmetry": "B (⊥ b)", "relative_intensity": 0, "raman_active": true, "kinetic_energy": "O 57%, V 29%"}, {"frequency_cm-1": 239, "symmetry": "A (∥ b)", "relative_intensity": 0, "raman_active": true, "kinetic_energy": "O 67%, V 32%"}, {"frequency_cm-1": 244, "symmetry": "B (⊥ b)", "relative_intensity": 0, "raman_active": true, "kinetic_energy": "O 78%"}, {"frequency_cm-1": 264, "symmetry": "A (∥ b)", "relative_intensity": 0, "raman_active": true, "kinetic_energy": "O 85%"}, {"frequency_cm-1": 272, "symmetry": "B (⊥ b)", "relative_intensity": 3, "raman_active": true, "kinetic_energy": "O 45%, Ni 32%, V 19%"}, {"frequency_cm-1": 272, "symmetry": "A (∥ b)", "relative_intensity": 0, "raman_active": true, "kinetic_energy": "O 42%, V 36%, Ni 21%"}, {"frequency_cm-1": 280, "symmetry": "A (∥ b)", "relative_intensity": 2, "raman_active": true, "kinetic_energy": "O 72%, Mn 19%"}, {"frequency_cm-1": 291, "symmetry": "B (⊥ b)", "relative_intensity": 0, "raman_active": true, "kinetic_energy": "O 79%"}, {"frequency_cm-1": 292, "symmetry": "B (⊥ b)", "relative_intensity": 0, "raman_active": true, "kinetic_energy": "O 87%"}, {"frequency_cm-1": 295, "symmetry": "A (∥ b)", "relative_intensity": 0, "raman_active": true, "kinetic_energy": "O 78%"}, {"frequency_cm-1": 310, "symmetry": "B (⊥ b)", "relative_intensity": 0, "raman_active": true, "kinetic_energy": "O 64%, V 20%"}, {"frequency_cm-1": 331, "symmetry": "B (⊥ b)", "relative_intensity": 5, "raman_active": true, "kinetic_energy": "O 70%"}, {"frequency_cm-1": 337, "symmetry": "A (∥ b)", "relative_intensity": 0, "raman_active": true, "kinetic_energy": "O 88%"}, {"frequency_cm-1": 344, "symmetry": "A (∥ b)", "relative_intensity": 0, "raman_active": true, "kinetic_energy": "O 91%"}, {"frequency_cm-1": 361, "symmetry": "B (⊥ b)", "relative_intensity": 0, "raman_active": true, "kinetic_energy": "O 92%"}, {"frequency_cm-1": 362, "symmetry": "A (∥ b)", "relative_intensity": 0, "raman_active": true, "kinetic_energy": "O 83%, V 15%"}, {"frequency_cm-1": 371, "symmetry": "B (⊥ b)", "relative_intensity": 0, "raman_active": true, "kinetic_energy": "O 93%"}, {"frequency_cm-1": 381, "symmetry": "A (∥ b)", "relative_intensity": 0, "raman_active": true, "kinetic_energy": "O 93%"}, {"frequency_cm-1": 381, "symmetry": "B (⊥ b)", "relative_intensity": 0, "raman_active": true, "kinetic_energy": "O 91%"}, {"frequency_cm-1": 405, "symmetry": "A (∥ b)", "relative_intensity": 3, "raman_active": true, "kinetic_energy": "O 89%"}, {"frequency_cm-1": 494, "symmetry": "B (⊥ b)", "relative_intensity": 1, "raman_active": true, "kinetic_energy": "O 62%, V 38%"}, {"frequency_cm-1": 537, "symmetry": "A (∥ b)", "relative_intensity": 0, "raman_active": true, "kinetic_energy": "O 67%, V 33%"}, {"frequency_cm-1": 596, "symmetry": "B (⊥ b)", "relative_intensity": 0, "raman_active": true, "kinetic_energy": "V 70%, O 30%"}, {"frequency_cm-1": 596, "symmetry": "A (∥ b)", "relative_intensity": 0, "raman_active": true, "kinetic_energy": "V 66%, O 34%"}, {"frequency_cm-1": 668, "symmetry": "B (⊥ b)", "relative_intensity": 100, "raman_active": true, "kinetic_energy": "O 80%, V 20%", "motion": "stretches V–O"}, {"frequency_cm-1": 675, "symmetry": "A (∥ b)", "relative_intensity": 0, "raman_active": true, "kinetic_energy": "O 80%, V 20%", "motion": "stretches V–O"}, {"frequency_cm-1": 785, "symmetry": "A (∥ b)", "relative_intensity": 8, "raman_active": true, "kinetic_energy": "O 70%, V 30%", "motion": "stretches V–O"}, {"frequency_cm-1": 810, "symmetry": "B (⊥ b)", "relative_intensity": 0, "raman_active": true, "kinetic_energy": "O 70%, V 29%", "motion": "stretches V–O"}, {"frequency_cm-1": 827, "symmetry": "B (⊥ b)", "relative_intensity": 36, "raman_active": true, "kinetic_energy": "O 69%, V 30%", "motion": "stretches V–O"}, {"frequency_cm-1": 870, "symmetry": "A (∥ b)", "relative_intensity": 0, "raman_active": true, "kinetic_energy": "O 69%, V 31%", "motion": "stretches V–O"}, {"frequency_cm-1": 900, "symmetry": "A (∥ b)", "relative_intensity": 31, "raman_active": true, "kinetic_energy": "O 80%, V 20%", "motion": "stretches V–O"}, {"frequency_cm-1": 909, "symmetry": "B (⊥ b)", "relative_intensity": 0, "raman_active": true, "kinetic_energy": "O 78%, V 21%", "motion": "stretches V–O"}, {"frequency_cm-1": 935, "symmetry": "A (∥ b)", "relative_intensity": 4, "raman_active": true, "kinetic_energy": "O 86%", "motion": "stretches V–O"}, {"frequency_cm-1": 941, "symmetry": "B (⊥ b)", "relative_intensity": 0, "raman_active": true, "kinetic_energy": "O 88%", "motion": "stretches V–O"}, {"frequency_cm-1": 952, "symmetry": "A (∥ b)", "relative_intensity": 5, "raman_active": true, "kinetic_energy": "O 82%, V 18%", "motion": "stretches V–O"}, {"frequency_cm-1": 961, "symmetry": "B (⊥ b)", "relative_intensity": 5, "raman_active": true, "kinetic_energy": "O 76%, V 24%", "motion": "stretches V–O"}]}, "structure": {"cell": {"a": 10.02, "b": 8.99, "c": 5.796, "beta": 110.91}, "sites": [["Ni", "2a", 0, -0.001, 0], ["Mn", "2b", 0, 0.828, 0.5], ["V", "4c", 0.2011, 0.3229, 0.9902], ["V", "4c", 0.2045, 0.5039, 0.4973], ["O", "4c", 0.1155, 0.9921, 0.3778], ["O", "4c", 0.1188, 0.8334, 0.9024], ["O", "4c", 0.1359, 0.4074, 0.696], ["O", "4c", 0.143, 0.423, 0.2], ["O", "4c", 0.1433, 0.1503, 0.9696], ["O", "4c", 0.1523, 0.6783, 0.4775]], "relaxed_in": "r²SCAN+U (U = 2.4 eV on Ni, 1.7 eV on Mn and 1 eV on V)", "starting_structure": "a calculated one from the Materials Project"}, "ground_state": {"method": "r²SCAN+U", "program": "dft", "energy_above_hull_meV_per_atom": 1, "magnetic_order": "ferromagnetic"}, "notes_on_the_results": {"notes": ["The Born charges, as means over directions and each element's atoms, are 2.60 for Ni, 2.71 for Mn, 4.39 for V and −1.91 for O. A line's dipole needn't follow from the mean Born charges, since their principal values run from 2.10 to 3.06 for Ni, from 2.22 to 3.18 for Mn, from 3.24 to 5.74 for V and from −5.71 to −0.50 for O."]}, "run_times": {"this_property": ["r²SCAN+U finite-difference Γ-point phonons with their ground state (18 atoms, 60 k-points, spin-polarised): 17 min on 16 vCPUs (Intel Xeon).", "r²SCAN+U single point with Berry-phase polarisation, 55 runs (18 atoms, 5×5×5 k-mesh, spin-polarised): 27 s to 1.7 min each on 16 vCPUs (Intel Xeon), summing to 56 min.", "HSE06 single point (18 atoms, 18 k-points, spin-polarised): 1.9 min on 16 vCPUs (Intel Xeon).", "HSE06 DFPT permittivity and Born charges with their ground state (18 atoms, 18 k-points, further k-points of its own for the field's response, spin-polarised): 3.0 min on 32 vCPUs (Intel Xeon).", "Together these used 22 vCPU-hours."]}}